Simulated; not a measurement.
{"formula": "Sr2CaTe3", "space_group": "Immm", "property": "Bader charges", "method": {"name": "r²SCAN+rVV10, with Bader's analysis of the density", "program": "our DFT code", "known_error": "In our tests on over 100 crystals, our DFT code's and VASP's mean charges of an element differed by 0.01 e in the median, and by about 0.3 e at most, in perchlorates, where our DFT code's match a calculation with all the electrons."}, "notes": ["A Bader charge is not an oxidation state: in a salt it's usually smaller, and in an alloy it also counts how the atoms share the space.", "Our own script averages the atoms' charges, and gives any maximum of the density on a bond between two like atoms of a non-metal or metalloid to those atoms.", "The values leave out spin–orbit coupling.", "The remaining notes are on the crystal's structure and ground state.", "The gap in r²SCAN+rVV10 is typically 20 to 30% too narrow, by our tests.", "With spin–orbit coupling a gap in r²SCAN+rVV10 is usually too narrow, so it needn't be nearer the real one than the gap without."], "values": {"mean_charges_e": {"Sr": 1.48, "Ca": 1.5, "Te": -1.48}, "mean_basin_volumes_Å3": {"Sr": 20.3, "Ca": 15.4, "Te": 52.0}}, "structure": {"cell": {"a": 4.634, "b": 6.577, "c": 13.918}, "sites": [["Sr", "4i", 0, 0, 0.3321], ["Ca", "2a", 0, 0, 0], ["Te", "2d", 0.5, 0, 0.5], ["Te", "4j", 0.5, 0, 0.1596]], "relaxed_in": "r²SCAN+rVV10", "starting_structure": "a calculated one from the Alexandria database"}, "ground_state": {"method": "r²SCAN+rVV10", "program": "our DFT code", "energy_above_hull_meV_per_atom": 10, "magnetic_order": "none"}, "run_times": {"this_property": ["Our DFT code, r²SCAN+rVV10 single point with Bader charges (6 atoms, 200 k-points): 16 s on 4 vCPUs (AMD EPYC)."]}}